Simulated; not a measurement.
{"formula": "CaLaFeWO6", "space_group": "P1", "property": "relaxed structure and formation energy", "method": {"name": "r²SCAN+U (U = 2.5 eV on Fe and 3 eV on W)", "program": "dft", "known_error": "On oxides and halides with a U in our tests, it missed measured formation enthalpies by 0.03 eV per atom and volumes by 1% on average. Its competing phases and elements may have used any of our builds. Put on one zero, their energies agreed within 0.13 meV per atom in nine of ten, but about one magnetic run in fifty ended in another state."}, "notes": ["A learned potential took the relaxation's first steps, and DFT finished it. No distortion of lower symmetry was looked for, except any that an order of spins or orbitals brings, so the crystal may be unstable against one.", "The values with spin–orbit coupling rest on a further run, with no atom moved and the spins started along c. All the others leave it out.", "The hull is built from a list of measured and predicted phases of these elements, in the same method. Most of those were relaxed by a learned potential and then loosely by DFT, which in a few left the potential's cell as it was.", "The energies of the metals with a U, and of O₂, F₂ and Cl₂, each have a shift that is fitted to measured formation enthalpies.", "A label such as Ca1 counts that element's sites, in the structure's order.", "The formation energy is relative to fcc Ca, double hcp La, Fe's fitted energy, W's fitted energy and O₂'s fitted energy.", "Our list of phases has no other structure of this formula, so none was compared.", "The formation energy isn't corrected for spin–orbit coupling.", "The gap in r²SCAN+U may be too narrow, but a U on Mo or W can also open a gap in a crystal that is really a metal.", "The magnetic orders were compared without spin–orbit coupling, which is strong on W, and can change which is lowest.", "r²SCAN+U can choose the wrong magnetic order, or give one to a crystal that really has none."], "caution": "Some of these results are doubtful; see the notes after them.", "values": {"formation_energy_eV_per_atom": -2.761, "energy_above_hull_meV_per_atom": 51, "band_gap_eV": 1.42, "gap_is_direct": false, "least_direct_gap_eV": 1.45, "density_g_per_cm3": 6.84, "volume_Å3_per_atom": 12.49, "magnetic_order": "ferrimagnetic", "kind_of_order_is_decided_in_this_method": true, "net_moment_μB_per_formula_unit": 0.0, "band_gap_with_spin_orbit_eV": 1.38, "dimensions_of_bonding": 3, "is_polar": true, "nearest_neighbours_Å": {"W–O": 1.9, "Fe–O": 2.03, "Ca–O": 2.36, "La–O": 2.37}, "neighbours": {"Ca1 and Ca2": "8 O at 2.36 to 2.88 Å [1 more O at 3.25 to 3.27 Å]", "La1 and La2": "8 O at 2.37 to 2.87 Å [1 more O at 3.20 to 3.22 Å]", "Fe1 and Fe2": "6 O at 2.03 to 2.21 Å [FeO₆ octahedron, angles 85 to 94°]", "W1 and W2": "6 O at 1.90 to 2.03 Å [WO₆ octahedron]", "O1, O6, O7 and O12": "1 W at 1.90 to 1.92 Å, 1 Fe at 2.16 to 2.18 Å, 1 Ca at 2.36 to 2.46 Å and 1 La at 2.41 to 2.58 Å", "O2, O3, O8 and O9": "1 W at 2.01 to 2.03 Å, 1 Fe at 2.05 to 2.21 Å, 1 Ca at 2.36 to 2.39 Å and 2 La at 2.56 to 2.87 Å", "O4, O10 and O11": "1 W at 2.01 to 2.02 Å, 1 Fe at 2.03 to 2.14 Å, 1 La at 2.39 to 2.41 Å and 2 Ca at 2.54 to 2.88 Å", "O5": "1 W at 2.01 Å, 1 Fe at 2.17 Å, 1 La at 2.37 Å and 2 Ca at 2.50 and 2.87 Å"}, "shortest_distances_of_other_pairs_Å": {"Ca–Fe": 3.19, "Ca–W": 3.2, "La–Fe": 3.23, "La–W": 3.26, "Ca–La": 3.76, "Fe–W": 3.91}, "lowest_mixture_of_other_formulas": [{"formula": "La2WO6", "space_group": "P2_12_12_1", "share_of_atoms": 0.3, "formation_energy_eV_per_atom": -3.272, "structure_is_from": "the Materials Project"}, {"formula": "CaWO4", "space_group": "I4_1/a", "share_of_atoms": 0.3, "formation_energy_eV_per_atom": -2.815, "structure_is_from": "the Materials Project"}, {"formula": "Ca3WO6", "space_group": "R-3", "share_of_atoms": 0.167, "formation_energy_eV_per_atom": -3.064, "structure_is_from": "the Materials Project"}, {"formula": "LaFeO3", "space_group": "Pnma", "share_of_atoms": 0.167, "formation_energy_eV_per_atom": -2.848, "structure_is_from": "the Materials Project"}, {"formula": "Fe", "share_of_atoms": 0.067}], "energy_above_that_mixture_meV_per_atom": 51}, "structure": {"cell": {"a": 5.549, "b": 5.737, "c": 7.852, "alpha": 90.44, "beta": 90.44, "gamma": 91.84}, "sites": [["Ca", "1a", 0, 0, 0], ["Ca", "1a", 0.49, 0.3884, 0.4944], ["La", "1a", 0.4642, 0.4913, 0], ["La", "1a", 0.9483, 0.8971, 0.5006], ["Fe", "1a", 0.4726, 0.9445, 0.2471], ["Fe", "1a", 0.9724, 0.4453, 0.7486], ["W", "1a", 0.4714, 0.9479, 0.7497], ["W", "1a", 0.9774, 0.4418, 0.2506], ["O", "1a", 0.075, 0.4695, 0.4825], ["O", "1a", 0.1733, 0.7361, 0.1956], ["O", "1a", 0.1773, 0.746, 0.7977], ["O", "1a", 0.2634, 0.2462, 0.2027], ["O", "1a", 0.2739, 0.2251, 0.8046], ["O", "1a", 0.3798, 0.976, 0.5147], ["O", "1a", 0.5777, 0.9226, 0.9803], ["O", "1a", 0.6605, 0.6621, 0.6915], ["O", "1a", 0.6871, 0.6338, 0.2955], ["O", "1a", 0.7604, 0.1574, 0.6978], ["O", "1a", 0.7728, 0.1528, 0.2983], ["O", "1a", 0.8877, 0.4112, 0.0148]], "relaxed_in": "r²SCAN+U (U = 2.5 eV on Fe and 3 eV on W)", "before_relaxation": {"source": "a calculated one from the Materials Project", "space_group": "P1", "cell": {"a": 5.617, "b": 5.8, "c": 8.001, "alpha": 90.19, "beta": 90.73, "gamma": 91.52}, "sites": [["Ca", "1a", 0, 0, 0], ["Ca", "1a", 0.4922, 0.394, 0.499], ["La", "1a", 0.4583, 0.4944, 0.005], ["La", "1a", 0.9489, 0.8976, 0.5041], ["Fe", "1a", 0.4715, 0.9471, 0.2513], ["Fe", "1a", 0.9732, 0.4476, 0.7515], ["W", "1a", 0.4738, 0.9498, 0.753], ["W", "1a", 0.9752, 0.4437, 0.2533], ["O", "1a", 0.0801, 0.4779, 0.4854], ["O", "1a", 0.1746, 0.735, 0.1929], ["O", "1a", 0.1791, 0.7465, 0.8025], ["O", "1a", 0.2608, 0.2464, 0.2008], ["O", "1a", 0.2774, 0.2296, 0.8124], ["O", "1a", 0.3728, 0.9835, 0.5186], ["O", "1a", 0.5815, 0.917, 0.9846], ["O", "1a", 0.6659, 0.6658, 0.6903], ["O", "1a", 0.6863, 0.6396, 0.3023], ["O", "1a", 0.7659, 0.1549, 0.7], ["O", "1a", 0.7699, 0.157, 0.31], ["O", "1a", 0.8761, 0.4094, 0.0182]]}}, "notes_on_the_results": {"notes": ["Through its 8 O, each Ca shares faces with 1 Fe and 1 W, edges with 4 La, 2 Fe and 2 W, and corners with 4 Ca, 2 La, 1 Fe and 1 W. Through its 8 O, each La shares faces with 1 Fe and 1 W, edges with 4 Ca, 2 Fe and 2 W, and corners with 2 Ca, 4 La, 1 Fe and 1 W. Through its 6 O, each Fe shares faces with 1 Ca and 1 La, edges with 2 Ca and 2 La, and corners with 1 Ca, 1 La and 6 W. Through its 6 O, each W shares faces with 1 Ca and 1 La, edges with 2 Ca and 2 La, and corners with 1 Ca, 1 La and 6 Fe.", "The Ca₃WO₆ in the mixture lies 8 meV per atom below a measured form, which is in space group P2_1/c (COD 1563081).", "The lowest calculated mixture of competing phases rests on the fitted energy of Fe, with which that metal's compounds are usually off by 0.1 eV for each of its atoms, and seldom by over 0.3. Alloys and other metal-rich compounds of Fe are left out in r²SCAN+U, and one of them might lower the mixture.", "Its opposed Fe and W moments are equal, as in an antiferromagnet, and it counts as ferrimagnetic only because no symmetry relates their sites.", "Occupations of the d shells' natural orbitals, out of 1 for each spin, with U = 2.5 eV on Fe and 3 eV on W: Fe1, majority 1.00 × 2, 0.99 × 3 and minority 0.96, 0.13, 0.08, 0.06, 0.04; Fe2, majority 1.00, 0.99 × 4 and minority 0.96, 0.14, 0.08, 0.05, 0.04; W1, majority 0.96, 0.39, 0.35, 0.31, 0.30 and minority 0.37, 0.36, 0.28, 0.27, 0.22; W2, majority 0.96, 0.39, 0.35, 0.31, 0.29 and minority 0.37, 0.36, 0.28, 0.27, 0.22.", "The electrons with a U may settle in several states, and this is the lowest that a search found in this cell.", "The band gap runs from the top of the valence bands at the zone-boundary point k = (−0.5, 0.5, 0.5) in the spin of the positive moments to the bottom of the conduction bands at the zone-boundary point k = (0.5, −0.5, 0) in the other. The least direct gap within one spin lies at the zone-boundary point k = (0.5, −0.5, 0). Here k is in the reciprocal axes of the conventional cell."]}, "run_times": {"relaxation_and_ground_state": ["The learned potential PET-OMat, first guess at the structure, which DFT may not use (20 atoms): 7 s on 4 vCPUs (Intel Xeon).", "r²SCAN+U single point, 4 runs (20 atoms, 36 k-points): from 20 s (light settings) to 82 s (spin-polarised) on 4 vCPUs, summing to 3.9 min.", "r²SCAN+U single point, 38 runs (spin-polarised): from 10 s (20 atoms, 24 k-points, light settings) to 4.9 min (40 atoms, 98 k-points) on 16 vCPUs, summing to 21 min.", "r²SCAN+U single point (20 atoms, 196 k-points, spin-polarised): 6 s on one H100 GPU.", "r²SCAN+U search for the lowest filling of the orbitals, 2 runs (20 atoms, 12 k-points, spin-polarised, light settings): 59 s to 6.4 min each on 4 vCPUs (Intel Xeon).", "r²SCAN+U relaxation, 2 runs (20 atoms, 36 k-points, spin-polarised): 6 s (8 steps) and 8 s (10 steps) on one H100 GPU.", "r²SCAN+U relaxation, 2 runs (40 atoms, 16 k-points, spin-polarised, 7 steps): 73 s to 2.9 min each on 16 vCPUs.", "r²SCAN+U single point with band energies, 2 runs (20 atoms, 196 k-points, spin-polarised): 6 s (bands at 77 k-points) and 7 s (bands at 157 k-points) on one H100 GPU.", "r²SCAN+U single point with band energies (20 atoms, 196 k-points, bands at 30 k-points, spin-polarised): 2.2 min on 4 vCPUs (AMD EPYC 9R45).", "r²SCAN+U single point with band energies (20 atoms, 24 k-points, bands at 16 k-points, spin-polarised): 17 s on 16 vCPUs (AMD EPYC).", "r²SCAN+U+SOC single point with band energies (20 atoms, 24 k-points, bands at 16 k-points): 2.7 min on 16 vCPUs (AMD EPYC).", "Together these used 8.4 vCPU-hours and 32 s of an H100."]}}